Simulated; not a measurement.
{"formula": "C16H14Ag4I5N", "space_group": "Pc", "property": "band gap", "method": {"name": "HSE06, without phonons or spin–orbit coupling, but for the values that name the coupling", "program": "dft", "known_error": "In our tests on 80 compounds of Cu or Ag, HSE06 missed the measured gap by 0.35 eV on average, and was usually too narrow."}, "notes": ["The change that spin–orbit coupling makes to the gap is from HSE06 made self-consistent with it.", "HSE06's band edges weren't searched for again with the coupling, so its gap with that may really be narrower.", "Coordinates of k are in the reciprocal axes of the conventional cell."], "caution": "The crystal's structure or ground state is in some doubt; see the notes after the results.", "structure": {"cell": {"a": 12.875, "b": 4.509, "c": 21.75, "beta": 112.34}, "sites": [["Ag", "2a", 0, -0.026, 0], ["Ag", "2a", 0.0705, 0.4705, 0.9325], ["Ag", "2a", 0.1215, 0.4947, 0.1486], ["Ag", "2a", 0.1589, 0.0202, 0.2468], ["C", "2a", 0.421, -0.022, 0.9382], ["C", "2a", 0.4272, 0.2314, 0.4865], ["C", "2a", 0.4797, 0.0128, 0.2115], ["C", "2a", 0.4965, 0.1832, 0.6676], ["C", "2a", 0.5181, 0.07, 0.93], ["C", "2a", 0.5307, 0.3507, 0.5266], ["C", "2a", 0.5376, 0.4131, 0.0769], ["C", "2a", 0.5669, 0.0899, 0.2717], ["C", "2a", 0.6027, 0.313, 0.6841], ["C", "2a", 0.6215, 0.049, 0.4698], ["C", "2a", 0.6278, 0.2596, 0.5178], ["C", "2a", 0.6714, 0.0326, 0.7881], ["C", "2a", 0.6919, 0.2378, 0.7449], ["C", "2a", 0.7256, 0.36, 0.1593], ["C", "2a", 0.7981, 0.3675, 0.7604], ["C", "2a", 0.8149, 0.4312, 0.2177], ["N", "2a", 0.6243, 0.5165, 0.6429], ["H", "2a", 0.3402, 0.0701, 0.9072], ["H", "2a", 0.3511, 0.3029, 0.4925], ["H", "2a", 0.3973, 0.1105, 0.1992], ["H", "2a", 0.4273, 0.2352, 0.6216], ["H", "2a", 0.4574, 0.3806, 0.082], ["H", "2a", 0.5131, 0.2367, 0.893], ["H", "2a", 0.5506, 0.2462, 0.3049], ["H", "2a", 0.562, 0.2014, 0.0624], ["H", "2a", 0.6976, 0.0214, 0.9638], ["H", "2a", 0.7091, 0.3536, 0.5476], ["H", "2a", 0.7402, -0.0249, 0.834], ["H", "2a", 0.7342, 0.2025, 0.1239], ["H", "2a", 0.8662, 0.3066, 0.8063], ["H", "2a", 0.8953, 0.3257, 0.2283], ["I", "2a", 0.08, 0.0432, 0.355], ["I", "2a", 0.2155, 0.26, 0.0602], ["I", "2a", 0.3036, 0.4813, 0.7763], ["I", "2a", 0.8531, 0.5025, 0.443], ["I", "2a", 0.9616, 0.0482, 0.6293]], "relaxed_in": "r²SCAN+rVV10", "starting_structure": "a measured one from the Crystallography Open Database"}, "values": {"band_gap_eV": 1.98, "gap_type": "direct", "valence_top_at": "Γ", "conduction_bottom_at": "Γ", "least_direct_gap_eV": 1.98, "band_gap_with_spin_orbit_eV": 1.78, "least_direct_gap_with_spin_orbit_eV": 1.78}, "ground_state": {"method": "r²SCAN+rVV10", "program": "dft", "energy_above_hull_meV_per_atom": 132, "band_gap_eV": 1.25, "band_gap_with_spin_orbit_eV": 1.1, "magnetic_order": "none"}, "notes_on_the_results": {"notes": ["The valence bands are as high at the zone-boundary point k = (0.5, 0, 0), to within 0.01 eV.", "The remaining notes are on the crystal's structure and ground state.", "The crystal's relaxation moved far from the starting structure.", "The ground state's band edges weren't searched for again with spin–orbit coupling, so its gap with that may be too wide."]}, "run_times": {"this_property": ["HSE06 single point with band energies, 2 runs (80 atoms, 6 k-points): 88 s (bands at 6 k-points) and 1.7 min (bands at 1 k-point) on 32 vCPUs (Intel Xeon).", "HSE06+SOC single point with band energies (80 atoms, 6 k-points, bands at 1 k-point): 13 min on 32 vCPUs (Intel Xeon).", "Together these used 8.7 vCPU-hours."]}}